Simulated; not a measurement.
{"formula": "Ba2SiSe3S", "space_group": "P2_1/m", "property": "Seebeck coefficient against doping and temperature", "of": {"carriers": "electrons"}, "method": {"name": "Boltzmann equation at a constant relaxation time, on r²SCAN's bands with spin–orbit coupling and without rVV10", "program": "The DFT code and BoltzTraP2 26.3.1", "known_error": "In our only tests with gaps over 1 eV in r²SCAN, on three oxides and TiCoSb, whose gaps reach 2.2 eV, it fell short of all 14 measured coefficients, typically by a third."}, "notes": ["BoltzTraP2 interpolated the bands from 385 k-points that symmetry leaves distinct, and misses further points near the edges by about 2 meV.", "Each mass is that of one parabolic band with as many electrons and the same conductivity or Seebeck coefficient.", "The values without an axis are for grains of all orientations side by side. In so low a symmetry the axes are the conductivity's principal ones, which are found anew at each doping and temperature.", "While one sign of carrier conducts, the coefficient depends on how the relaxation time changes with energy, and not on its length. The second set of values has scattering in proportion to the density of states, which in doped crystals missed measurements by more, nearly always falling short, and sometimes had the wrong sign.", "The highest power factor is sought among the dopings of 10¹⁷ to 10²¹ per cm³ that give the coefficient the carriers' own sign, and leave the Fermi level within 0.5 eV of the gap.", "Doping only moves the Fermi level in the static crystal's bands, which is crude at 10²¹ per cm³. Phonon drag and polarons are left out, and whether the crystal can be so doped or so heated isn't calculated.", "The remaining notes are on the crystal's structure and ground state.", "The gap in r²SCAN+rVV10 is typically 20 to 30% too narrow, by our tests."], "structure": {"cell": {"a": 6.8, "b": 7.019, "c": 9.12, "beta": 109.69}, "sites": [["Ba", "2e", 0.1975, 0.25, 0.4131], ["Ba", "2e", 0.2879, 0.25, 0.9593], ["Si", "2e", 0.6997, 0.25, 0.791], ["Se", "2e", 0.9063, 0.25, 0.6395], ["Se", "4f", 0.4849, 0.505, 0.7239], ["S", "2e", 0.8578, 0.25, 0.036]], "relaxed_in": "r²SCAN+rVV10", "starting_structure": "a calculated one, made by putting other elements into a structure from the Materials Project or the Crystallography Open Database and relaxing it with the learned potential PET-OMat"}, "values": {"net_doping_per_cm3": [1e+18, 1e+19, 1e+20, 1e+21], "seebeck_coefficient_microvolt_per_K": {"300 K": [-538, -342, -159, -52], "600 K": [-631, -433, -241, -96], "900 K": [-690, -492, -298, -130]}, "seebeck_coefficient_with_scattering_by_density_of_states_microvolt_per_K": {"300 K": [-482, -287, -120, 3], "600 K": [-572, -374, -183, -25], "900 K": [-622, -424, -229, -57]}, "seebeck_coefficient_by_axis_microvolt_per_K": {"best conducting": {"300 K": [-539, -342, -158, -60], "600 K": [-620, -422, -228, -99], "900 K": [-674, -476, -281, -127]}, "second": {"300 K": [-536, -340, -162, -31], "600 K": [-639, -441, -250, -76], "900 K": [-696, -498, -303, -116]}, "third": {"300 K": [-544, -346, -157, -91], "600 K": [-655, -458, -270, -139], "900 K": [-732, -534, -341, -169]}}, "conductivity_over_relaxation_time_1e18_per_ohm_m_s": {"300 K": [0.032, 0.32, 3.1, 24], "600 K": [0.029, 0.29, 2.8, 22], "900 K": [0.025, 0.25, 2.4, 20]}, "conductivity_over_relaxation_time_by_axis_1e18_per_ohm_m_s": {"best conducting": {"300 K": [0.051, 0.5, 4.9, 32], "600 K": [0.044, 0.44, 4.2, 29], "900 K": [0.035, 0.35, 3.4, 25]}, "second": {"300 K": [0.036, 0.36, 3.5, 29], "600 K": [0.033, 0.33, 3.3, 28], "900 K": [0.03, 0.3, 2.9, 25]}, "third": {"300 K": [0.01, 0.1, 0.98, 10], "600 K": [0.0097, 0.097, 0.96, 11], "900 K": [0.0099, 0.099, 0.99, 10]}}, "fermi_level_above_the_conduction_band_bottom_eV": {"300 K": [-0.1, -0.04, 0.04, 0.22], "600 K": [-0.25, -0.13, 0.0, 0.2], "900 K": [-0.44, -0.26, -0.07, 0.17]}, "conductivity_mass_in_electron_masses": {"300 K": [0.87, 0.88, 0.9, 1.2], "600 K": [0.97, 0.98, 1.0, 1.3], "900 K": [1.1, 1.1, 1.2, 1.4]}, "seebeck_mass_in_electron_masses": {"300 K": [1.4, 1.4, 1.4, 1.8], "600 K": [1.5, 1.5, 1.5, 1.7], "900 K": [1.5, 1.5, 1.5, 1.7]}, "highest_power_factor_over_relaxation_time_1e10_W_per_m_K2_s": {"300 K": 7.9, "600 K": 21, "900 K": 35}, "doping_at_that_power_factor_per_cm3": {"300 K": 1e+20, "600 K": 7e+20, "900 K": 7e+20}, "seebeck_coefficient_at_that_power_factor_microvolt_per_K": {"300 K": -148, "600 K": -113, "900 K": -151}, "gap_of_these_bands_eV": 2.88}, "ground_state": {"method": "r²SCAN+rVV10", "program": "dft", "energy_above_hull_meV_per_atom": 27, "magnetic_order": "none"}, "notes_on_the_results": {"notes": ["The bands have a gap of 2.88 eV, against a gap of 2.91 eV without spin–orbit coupling.", "Within 0.3 eV of their bottom, the conduction bands have minima at the zone-boundary point k = (0.5, 0, 0) (one valley), at a point near k = (0.5, 0.35, 0) (2 valleys, 0.19 eV higher) and at a point near k = (0.3, 0, 0.08) (2 valleys, 0.23 eV higher). Here k is in the reciprocal axes of the conventional cell. Valleys with a barrier of under 15 meV between them count as one."]}, "run_times": {"this_property": ["r²SCAN single point, 2 runs (14 atoms): 11 s (24 k-points) and 24 s (96 k-points) on 4 vCPUs (AMD EPYC).", "r²SCAN single point with band energies (14 atoms, 24 k-points, bands at 85 k-points): 15 s on 16 vCPUs (AMD EPYC).", "r²SCAN single point with band energies, 3 runs (14 atoms, 24 k-points): from 15 s (bands at 10 k-points) to 23 s (bands at 24 k-points) on 4 vCPUs (AMD EPYC), summing to 57 s.", "r²SCAN+SOC single point with band energies, 4 runs (14 atoms, 24 k-points): from 30 s (bands at 35 k-points) to 98 s (bands at 121 k-points) on 16 vCPUs (AMD EPYC), summing to 4.9 min.", "BoltzTraP2, band interpolation and Boltzmann transport (14 atoms, 16 bands, 385 irreducible k-points): 6 s on 4 vCPUs (AMD EPYC).", "BoltzTraP2, band interpolation and search for valleys (14 atoms, 16 bands, 385 irreducible k-points): 4 s on 4 vCPUs (AMD EPYC).", "Together these used 89 vCPU-minutes."]}}